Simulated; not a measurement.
{"formula": "Mg8PdCu2", "space_group": "Immm", "property": "Bader charges", "method": {"name": "r²SCAN, with Bader's analysis of the density", "program": "our DFT code", "known_error": "In our tests on over 100 crystals, our DFT code's and VASP's mean charges of an element differed by 0.01 e in the median, and by about 0.3 e at most, in perchlorates, where our DFT code's match a calculation with all the electrons."}, "notes": ["Sites are numbered by element in the order of the structure's list, and are given only where an element's atoms differ by 0.05 e or more.", "A Bader charge is not an oxidation state: in a salt it's usually smaller, and in an alloy it also counts how the atoms share the space.", "Our own script averages the atoms' charges, and gives any maximum of the density on a bond between two like atoms of a non-metal or metalloid to those atoms.", "Electrons between the atoms, as in an electride, count as an atom's unless the density has a maximum there."], "values": {"mean_charges_e": {"Mg": 1.4, "Pd": -4.37, "Cu": -3.39}, "charges_of_unlike_sites_e": {"Mg1": 1.3, "Mg2": 1.43, "Mg3": 1.42}, "mean_basin_volumes_Å3": {"Mg": 7.8, "Pd": 52.6, "Cu": 43.5}}, "structure": {"cell": {"a": 4.441, "b": 7.385, "c": 12.328}, "sites": [["Mg", "4g", 0, 0.3091, 0], ["Mg", "4i", 0, 0, 0.1423], ["Mg", "8l", 0, 0.2189, 0.3426], ["Pd", "2b", 0, 0.5, 0.5], ["Cu", "4j", 0.5, 0, 0.3061]], "relaxed_in": "r²SCAN", "starting_structure": "a calculated one from the Alexandria database"}, "ground_state": {"method": "r²SCAN", "program": "our DFT code", "energy_above_hull_meV_per_atom": 62, "magnetic_order": "none"}, "run_times": {"this_property": ["Our DFT code, r²SCAN single point with Bader charges (11 atoms, 480 k-points): 67 s on 4 vCPUs (Intel Xeon)."]}}